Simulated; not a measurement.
{"material": "amorphous Ba₃₇Zr₃₂La₃₁ oxide", "family": "optical oxide films and glasses", "design": {"base": "La", "second": "Zr", "second_percent": 32, "third": "Ba", "third_percent": 37, "fourth": null, "fourth_percent": 0}, "nominal_atomic_percent": {"Ba": 14.95, "La": 12.53, "O": 59.6, "Zr": 12.93}, "method": "One cell of this glass, which learned potentials quenched from the melt and DFT then relaxed. One cell's values scatter about the glass's. Springs kept the hot anions from pairing. So fast a quench leaves more disorder than a real glass has, and the composition may really crystallise or unmix. VASP then calculated the cells in r²SCAN+rVV10 at one k-point, without spin. A learned potential proposes how the ions follow a strain or a field, and directions in which it slides are pinned. That can leave one cell's modulus a fifth too high. The moduli are Voigt's averages, an upper bound. Neighbours are counted within 1.32 times the cation's usual distance to its three nearest anions, and their means are over the cations. The mean bond length averages each kind of bond's median. The formation energy is from the elements' crystals and molecules, with no correction. The electrons' responses are plain r²SCAN's. The spectrum is of independent electrons on a finer mesh, with the empty bands raised by HSE06's shift. Tauc's line is fitted where α is 30,000 to 200,000 per cm, and no gap is given where it ends well below the cells' lowest transitions. The index is at 633 nm, from ε∞ in a finite field, with that spectrum's dispersion.", "check_against_measurements": {"summary": "Against measurements on dense films and bulk glasses of oxides and oxynitrides, this method's mean error, and its root-mean-square error in a change, were: density 1% low and 5% (45 cases); Young's modulus 18% low and 21% (29 cases); index 1% high and 3% (34 cases); dielectric constant κ 3% low and 37% (76 cases); Tauc gap 13% low and 23% (31 cases, and 1 with no value). Over amorphous materials of all sorts, they were 1% high and 2% for 50 bond lengths, and 1% high and 13% for 53 coordination numbers. No formation energy or thermal conductivity was compared.", "properties": {"density": {"bar": "met", "least_change_taken_as_resolved": "12%"}, "Young's modulus": {"bar": "missed, with an error in a change of 21% (23% among films), against a bar of 11% and 64% for predicting no change", "least_change_taken_as_resolved": "26%"}, "refractive index": {"bar": "missed, with an error in a change of 4.1% among films, against a bar of 3.5% and 19% for predicting no change", "least_change_taken_as_resolved": "7%"}, "dielectric constant κ": {"bar": "missed, with an error in a change of 37% (45% among films), against a bar of 15% and 90% for predicting no change", "least_change_taken_as_resolved": "57%"}, "Tauc gap": {"bar": "missed, with an error in a change of 23%, against a bar of 9% and 39% for predicting no change", "least_change_taken_as_resolved": "26%"}, "mean bond length": {"bar": "missed, with an error in a change of 2.7% among films, against a bar of 2% and 22% for predicting no change", "least_change_taken_as_resolved": "4%"}, "mean coordination number": {"bar": "missed, with an error in a change of 13% (15% among films), against a bar of 10% and 69% for predicting no change", "least_change_taken_as_resolved": "17%"}}}, "known_limit": "In the comparison with measurements, five of nine films with much La or Zr had a calculated κ of 1.6 to 1.8 times the measured one, though two of LaLuO₃ had a third too little. So a rise in κ that comes from adding either may not be real.", "atoms_in_the_cell": {"Ba": 15, "La": 12, "O": 59, "Zr": 13}, "density_g_per_cm3": 5.562, "youngs_modulus_gpa": 61.507, "mean_coordination": 6.15, "mean_bond_length_angstrom": 2.452, "formation_energy_ev_per_atom": -3.459, "static_dielectric_constant": 19.881, "refractive_index": 1.998, "tauc_gap_ev": 4.938, "bulk_modulus_gpa": 57.508, "shear_modulus_gpa": 23.267, "electronic_dielectric_constant": 3.862, "hse06_gap_between_levels_at_gamma_ev": 4.433, "failures": [], "structure_from_the_learned_potential": {"cubic_cell_side_angstrom": 12.119, "positions_angstrom": {"Ba": [[2.174, 9.767, 6.513], [11.777, 5.477, 10.371], [5.597, 2.933, 10.131], [8.896, 1.918, 8.023], [2.277, 6.242, 7.316], [8.267, 7.182, 10.747], [9.127, 1.239, 1.94], [4.59, 2.715, 6.157], [10.963, 0.134, 11.28], [5.935, 11.642, 4.13], [2.822, 11.58, 0.583], [10.979, 7.902, 0.949], [1.375, 2.334, 9.199], [4.572, 8.623, 10.354], [10.048, 8.282, 7.757]], "La": [[6.007, 8.474, 6.528], [2.784, 5.704, 0.301], [10.672, 4.697, 2.276], [0.049, 10.568, 2.83], [1.91, 4.303, 3.668], [4.879, 2.314, 1.846], [5.517, 8.422, 1.734], [11.628, 1.85, 4.571], [0.884, 9.199, 10.414], [8.183, 7.292, 3.714], [9.286, 10.444, 4.749], [4.238, 11.773, 8.566]], "O": [[9.894, 3.615, 9.721], [7.133, 7.193, 8.254], [0.679, 8.142, 2.859], [1.856, 7.554, 5.143], [7.338, 4.762, 11.208], [7.984, 1.77, 11.333], [6.264, 12.065, 9.585], [6.81, 3.784, 7.77], [5.757, 6.293, 6.064], [5.401, 6.844, 0.03], [6.991, 1.802, 4.702], [0.773, 12.088, 6.0], [2.674, 3.184, 1.689], [11.247, 9.254, 5.028], [7.26, 9.559, 3.269], [0.551, 4.556, 7.99], [1.119, 1.243, 11.788], [11.4, 0.741, 8.876], [10.746, 2.767, 0.357], [10.921, 7.932, 10.346], [9.662, 11.362, 6.883], [3.806, 1.883, 8.551], [7.088, 11.948, 1.742], [8.227, 8.487, 5.74], [2.181, 7.238, 10.617], [2.17, 2.272, 4.897], [5.356, 3.957, 3.806], [11.972, 5.078, 4.778], [3.327, 8.937, 1.499], [6.157, 10.05, 12.11], [4.811, 4.172, 0.334], [10.691, 2.856, 6.485], [1.086, 0.39, 2.992], [0.111, 3.032, 2.671], [3.291, 6.224, 2.795], [3.907, 11.953, 5.986], [2.869, 10.615, 10.139], [9.478, 3.125, 3.589], [8.69, 11.119, 11.811], [11.814, 6.908, 6.686], [3.387, 5.001, 5.432], [1.653, 3.986, 11.189], [3.988, 0.527, 3.052], [0.625, 5.268, 1.203], [9.473, 5.581, 7.486], [0.292, 10.225, 0.317], [4.652, 8.114, 4.223], [10.367, 6.851, 3.371], [6.319, 6.261, 2.669], [7.283, 3.544, 1.844], [9.755, 5.401, 0.144], [8.123, 8.054, 1.08], [4.41, 9.287, 7.844], [5.079, 1.01, 12.035], [10.457, 0.063, 3.854], [7.934, 5.157, 5.065], [9.875, 10.031, 2.285], [2.301, 10.239, 4.004], [0.104, 9.938, 8.222]], "Zr": [[6.754, 12.049, 11.547], [11.95, 7.365, 4.676], [2.519, 0.337, 4.436], [0.914, 2.908, 0.683], [4.796, 5.892, 4.256], [6.378, 5.2, 0.799], [2.664, 8.321, 3.329], [8.122, 10.09, 1.34], [7.469, 5.487, 7.102], [7.51, 3.524, 3.938], [11.546, 11.601, 7.412], [11.184, 4.788, 6.706], [9.088, 3.555, 11.429]]}}, "structure_relaxed_by_dft": {"cubic_cell_side_angstrom": 12.047, "positions_angstrom": {"Ba": [[2.099, 9.681, 6.434], [11.7, 5.449, 10.328], [5.494, 2.93, 10.075], [8.762, 1.805, 8.031], [2.172, 6.217, 7.33], [8.219, 7.079, 10.581], [9.151, 1.151, 1.905], [4.588, 2.668, 6.143], [10.924, 0.069, 11.197], [5.888, 11.507, 4.126], [2.856, 11.499, 0.59], [10.857, 7.87, 0.936], [1.282, 2.344, 9.125], [4.579, 8.502, 10.217], [9.981, 8.372, 7.766]], "La": [[5.898, 8.453, 6.444], [2.806, 5.646, 0.302], [10.592, 4.674, 2.261], [0.049, 10.542, 2.808], [1.881, 4.326, 3.698], [4.918, 2.314, 1.856], [5.477, 8.339, 1.665], [11.555, 1.92, 4.599], [0.93, 9.131, 10.372], [8.065, 7.197, 3.882], [9.195, 10.43, 4.707], [4.161, 11.699, 8.502]], "O": [[9.897, 3.515, 9.658], [6.78, 7.099, 8.223], [0.624, 8.101, 2.835], [1.804, 7.448, 5.082], [7.321, 4.677, 11.065], [7.945, 1.727, 11.236], [6.217, 12.017, 9.474], [6.692, 3.761, 7.702], [6.122, 6.326, 5.669], [5.433, 6.769, 12.023], [7.034, 1.696, 4.754], [0.797, 12.047, 5.943], [2.7, 3.222, 1.714], [11.178, 9.256, 5.012], [7.215, 9.441, 3.213], [0.445, 4.552, 7.927], [1.127, 1.213, 11.737], [11.288, 0.74, 8.797], [10.718, 2.741, 0.376], [10.872, 7.91, 10.295], [9.547, 11.29, 6.879], [3.714, 1.871, 8.501], [7.035, 11.898, 1.72], [8.169, 8.533, 5.805], [2.203, 7.148, 10.449], [2.175, 2.306, 4.89], [5.44, 3.908, 3.85], [11.835, 5.049, 4.779], [3.253, 8.782, 1.416], [6.06, 10.015, 12.029], [4.851, 4.151, 0.353], [10.522, 2.867, 6.496], [1.12, 0.435, 2.919], [0.141, 3.047, 2.676], [3.278, 6.164, 2.746], [3.892, 11.874, 5.947], [2.871, 10.548, 10.096], [9.493, 3.002, 3.548], [8.615, 11.035, 11.665], [11.645, 6.915, 6.656], [3.473, 5.036, 5.485], [1.671, 3.954, 11.128], [4.007, 0.552, 3.062], [0.606, 5.264, 1.195], [9.365, 5.678, 7.714], [0.303, 10.159, 0.317], [4.575, 8.07, 4.197], [10.229, 6.842, 3.368], [6.323, 6.227, 2.631], [7.337, 3.536, 1.873], [9.66, 5.358, 0.136], [8.086, 8.019, 0.958], [4.261, 9.198, 7.749], [5.039, 1.034, 11.947], [10.459, 0.078, 3.925], [8.236, 4.964, 5.189], [9.802, 10.15, 2.198], [2.309, 10.187, 3.935], [0.108, 9.943, 8.2]], "Zr": [[6.698, 11.987, 11.445], [11.82, 7.339, 4.647], [2.497, 0.366, 4.407], [0.94, 2.882, 0.712], [4.787, 5.842, 4.185], [6.453, 5.156, 0.771], [2.618, 8.253, 3.276], [8.047, 10.022, 1.283], [7.435, 5.464, 7.115], [7.573, 3.426, 4.016], [11.453, 11.56, 7.318], [10.96, 4.809, 6.705], [9.061, 3.482, 11.352]]}}, "run_times": ["melt and quench on the learned potential PET-MAD-S 1.6, 6 runs (99 to 104 atoms): 5,095 to 9,331 s each on 4 vCPUs (AMD EPYC, Intel Xeon).", "r²SCAN+rVV10 relaxation in VASP, 6 runs (99 to 104 atoms): 839 to 8,666 s each on 16 vCPUs (AMD EPYC, Intel Xeon).", "r²SCAN response to a field in VASP, 4 runs (99 to 104 atoms): 3,182 to 5,415 s each on 16 vCPUs (AMD EPYC).", "r²SCAN+rVV10 force constants in VASP, 4 runs (99 to 104 atoms): 870 to 1,651 s each on 16 vCPUs (AMD EPYC, Intel Xeon).", "r²SCAN+rVV10 elastic constants in VASP, 6 runs (99 to 104 atoms): 1,480 to 3,115 s each on 16 vCPUs (AMD EPYC, Intel Xeon).", "HSE06 levels in VASP, 4 runs (99 to 104 atoms): 374 to 704 s each on 16 vCPUs (AMD EPYC, Intel Xeon).", "r²SCAN optical spectrum in VASP, 4 runs (99 to 104 atoms): 1,336 to 2,542 s each on 16 vCPUs (AMD EPYC, Intel Xeon)."]}